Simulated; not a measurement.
{"material": "amorphous Si₇₂N₂₈ at 2.377 g/cm³", "nominal_atomic_percent": {"N": 28.0, "Si": 72.0}, "how_its_cells_were_made": "Learned potentials (NEPs) cooled 6 melts of about 100 atoms (starting temperature 3000 to 3300 K) at 5.2 to 23 K/ps, at the stated density. Of several coolings of each, the amorphous one of lowest energy was annealed by the learned potential PET-MAD. The amorphous ones were 5 from NEP89 and 1 from the NEP fitted to PBEsol. VASP, in r²SCAN+rVV10 without spin, then relaxed each glass's atoms at 0 K. Springs hindered gas molecules from forming while it was hot. The density is an input. So fast a quench leaves far more dangling bonds than a real film has, and the composition may really crystallise or unmix.", "cell": "Number 5 of 6. One cell's values scatter about the glass's.", "atoms_in_the_cell": {"N": 28, "Si": 72}, "structure": {"method": "A learned potential's quench, last relaxed in r²SCAN+rVV10 by our DFT code.", "cubic_cell_side_angstrom": 11.903, "positions_angstrom": {"N": [[1.29, 8.89, 2.41], [11.25, 0.38, 8.87], [10.77, 7.36, 2.22], [3.47, 10.89, 3.64], [0.43, 5.09, 9.19], [8.48, 7.52, 7.21], [1.21, 8.84, 11.52], [0.67, 4.83, 6.14], [8.97, 8.07, 0.01], [0.76, 6.34, 3.94], [1.46, 6.09, 1.53], [3.01, 1.09, 0.03], [8.87, 5.43, 1.66], [2.07, 3.81, 3.71], [0.09, 2.75, 7.87], [10.85, 5.95, 11.53], [1.2, 11.74, 2.2], [10.2, 5.49, 4.35], [11.05, 9.96, 1.11], [0.11, 9.85, 7.6], [11.52, 4.56, 2.05], [9.28, 2.33, 7.41], [10.18, 5.06, 7.43], [0.79, 11.5, 11.33], [10.33, 7.23, 9.22], [3.21, 10.37, 0.92], [10.67, 9.84, 10.18], [11.24, 7.28, 6.4]], "Si": [[9.52, 8.55, 10.05], [8.78, 1.38, 11.81], [10.84, 1.5, 7.59], [7.99, 1.77, 2.11], [8.94, 11.01, 7.16], [11.64, 6.44, 10.01], [11.82, 10.03, 11.46], [11.81, 4.43, 7.66], [2.19, 0.19, 3.66], [8.61, 0.44, 3.96], [10.28, 5.69, 2.63], [0.55, 7.39, 2.58], [7.37, 5.31, 10.44], [2.3, 0.26, 6.16], [1.09, 4.95, 2.92], [3.47, 0.71, 10.23], [7.1, 8.84, 0.23], [5.06, 7.98, 8.52], [9.89, 8.75, 1.55], [2.04, 11.71, 0.63], [7.06, 11.43, 11.69], [0.23, 10.31, 2.48], [0.2, 5.11, 0.49], [3.67, 6.33, 5.35], [10.02, 6.81, 7.56], [3.69, 6.62, 10.95], [1.35, 2.36, 9.05], [2.32, 8.89, 0.98], [6.8, 4.53, 8.19], [5.08, 2.58, 4.54], [2.8, 8.6, 8.32], [8.84, 3.99, 7.04], [2.55, 8.37, 5.99], [5.54, 6.27, 6.92], [1.65, 10.67, 8.02], [8.93, 9.93, 3.48], [6.31, 2.15, 8.99], [7.06, 2.96, 11.11], [5.58, 4.4, 2.67], [4.07, 1.84, 1.18], [3.68, 10.44, 5.32], [5.94, 10.56, 5.84], [7.07, 8.93, 4.47], [8.58, 4.97, 4.85], [1.05, 0.22, 9.69], [3.77, 2.73, 8.81], [4.42, 10.51, 2.23], [7.49, 6.98, 5.81], [6.7, 0.88, 5.31], [5.71, 11.79, 9.79], [5.12, 3.67, 0.38], [6.05, 10.04, 8.15], [4.6, 6.51, 3.08], [11.06, 10.15, 4.53], [3.16, 6.74, 1.26], [7.86, 1.26, 7.43], [3.47, 2.51, 6.4], [3.06, 2.33, 3.28], [2.24, 4.34, 5.47], [5.92, 7.29, 10.66], [10.77, 10.67, 8.58], [1.29, 4.14, 10.49], [5.91, 0.41, 1.7], [10.39, 0.2, 5.57], [8.14, 9.02, 8.11], [0.18, 8.8, 6.21], [3.64, 4.35, 10.54], [7.87, 4.23, 2.64], [1.67, 7.74, 10.24], [9.13, 6.12, 0.02], [5.85, 8.53, 2.46], [11.6, 5.99, 5.28]]}}, "density": {"method": "It's an input.", "g_per_cm3": 2.38}, "pressure": {"method": "The static pressure at that density, in r²SCAN+rVV10 by our DFT code.", "known_error": "It was within 1.5 GPa of VASP's in 19 films. It depends on the quench, and isn't a prediction of a deposited film's stress.", "gpa": -3.5}, "thermal_conductivity": {"method": "Calculated by the harmonic theory of Allen and Feldman, in r²SCAN+rVV10 without spin, by our plane-wave PAW DFT code. That relaxed the cell's atoms again at its volume, to 0.003 eV/Å, and found its force constants by perturbation theory, at 500 eV and the k-point (¼, ¼, ¼). They were interpolated to 4×4×4 wavevectors. The long-ranged forces of the Born charges are left out in this cell, where the filled and empty levels at that k-point, which may be a defect's, lie within 0.5 eV, and the levels there are smeared by 0.05 eV. A mode's diffusivity sums its couplings to the others by the heat flux, and we gave that sum's delta function a Gaussian's standard deviation of 1.3 meV, which is four spacings of the lower half of the modes. The modes have Bose–Einstein statistics, and the structure is frozen at every temperature. Anharmonicity, the long free paths of sound waves, any electrons' heat and a film's interfaces are left out.", "known_error": "It failed its check, and can read far too low. For 17 films of silicon nitride, silicon and carbon at room temperature, it gave a median 0.7 of the measured value, and 0.4 to 1.0 for eight in ten. It told them apart no better than one constant does. Hydrogenated silicon came out at a third of the measured value, and a bulk diamond-like carbon at under a tenth. Three carbon films read 0.8 to 1.5 at room temperature, and 0.4 to 0.9 at 100 K.", "cautions": ["Some of these results are doubtful; see the notes after them."], "at_300_k_w_per_m_k": 0.786, "along_x_y_and_z_at_300_k_w_per_m_k": [0.67, 0.776, 0.911], "by_temperature_w_per_m_k": {"100 K": 0.411, "150 K": 0.578, "200 K": 0.68, "250 K": 0.744, "300 K": 0.786, "400 K": 0.834, "500 K": 0.859, "600 K": 0.874}, "notes_on_the_results": {"cautions": ["In this cell, halving or doubling the Gaussian changes the value at 100 K by 16%."]}}, "run_times": ["r²SCAN+rVV10 relaxation, perturbation theory and Allen–Feldman sums in our DFT code (100 atoms): 639 s on 16 vCPUs (AMD EPYC)."]}